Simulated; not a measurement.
{"formula": "BaPt2SnAs", "space_group": "P2_1/m", "property": "relaxed structure and formation energy", "method": {"name": "r²SCAN", "program": "our DFT code", "known_error": "On compounds other than oxides and halides in our tests, it missed measured formation enthalpies by 0.06 eV per atom and volumes by 1.6% on average. Its competing phases and elements may have used any of our builds. Put on one zero, their energies agreed within 0.13 meV per atom in nine of ten, but about one magnetic run in fifty ended in another state."}, "notes": ["The values with spin–orbit coupling rest on a further run, with no atom moved. All the others leave it out. In our tests on six compounds, our DFT code and VASP differed by 0.01 eV per atom on average in the coupling's effect on the formation energy.", "The hull is built from a list of measured and predicted phases of these elements, in the same method. Most of those were relaxed by a learned potential and then loosely by DFT, which in a few left the potential's cell as it was.", "In our tests the cohesive energies of 22 transition metals missed by 0.4 eV per atom on average, and a compound carries its elements' errors in proportion.", "The states at the Fermi level are averaged over about 0.1 eV.", "A label such as Pt1 counts that element's sites, in the structure's order.", "Our list of phases has no other structure of this formula, so none was compared.", "r²SCAN puts grey tin, the reference for Sn, about 0.1 eV per atom too far below white tin, the metal (against the real difference in Mehl et al., arXiv:2010.07168). So a metal's formation energy can be about 0.1 eV too high for each Sn atom, as our fit to measured intermetallics also finds, with a wide scatter. That changes its energy above the hull only where elemental Sn is a competing phase."], "values": {"formation_energy_eV_per_atom": -0.884, "energy_above_hull_meV_per_atom": 53, "cohesive_energy_eV_per_atom": 4.79, "band_gap_eV": 0.0, "states_at_fermi_level_per_eV_per_atom": 0.39, "unenhanced_sommerfeld_coefficient_mJ_per_K2_per_mol_of_atoms": 0.93, "density_g_per_cm3": 10.48, "volume_Å3_per_atom": 22.86, "magnetic_order": "none", "formation_energy_with_spin_orbit_eV_per_atom": -0.857, "band_gap_with_spin_orbit_eV": 0.0, "states_at_fermi_level_with_spin_orbit_per_eV_per_atom": 0.37, "dimensions_of_bonding": 3, "is_polar": false, "nearest_neighbours_Å": {"Pt–As": 2.56, "Pt–Sn": 2.69, "Ba–Pt": 3.28}, "neighbours": {"Ba": "9 Pt at 3.28 to 3.89 Å, 4 As (2 at 3.36, 1 at 3.37 and 1 at 3.40 Å) and 4 Sn (2 at 3.59 and 2 at 3.73 Å) [1 more Sn at 3.94 Å]", "Pt1": "4 As (2 at 2.56, 1 at 2.60 and 1 at 2.61 Å), 1 Sn at 2.83 Å and 5 Ba (1 at 3.42, 2 at 3.60 and 2 at 3.64 Å)", "Pt2": "4 Sn (3 at 2.69 and 1 at 2.71 Å), 2 Pt at 2.97 Å and 4 Ba (1 at 3.28, 2 at 3.60 and 1 at 3.89 Å) [2 more Pt at 3.79 Å]", "Sn": "5 Pt (3 at 2.69, 1 at 2.71 and 1 at 2.83 Å) and 4 Ba (2 at 3.59 and 2 at 3.73 Å) [1 more Ba at 3.94 Å]", "As": "4 Pt (2 at 2.56, 1 at 2.60 and 1 at 2.61 Å) and 4 Ba (2 at 3.36, 1 at 3.37 and 1 at 3.40 Å) [distorted AsPt₄Ba₄ triangular dodecahedron]"}, "shortest_distances_of_other_pairs_Å": {"Sn–Sn": 3.86}, "lowest_mixture_of_other_formulas": [{"formula": "BaPtAs", "space_group": "P2_13", "share_of_atoms": 0.6, "formation_energy_eV_per_atom": -1.157, "structure_is_from": "the Materials Project"}, {"formula": "PtSn", "space_group": "P6_3/mmc", "share_of_atoms": 0.4, "formation_energy_eV_per_atom": -0.607, "structure_is_from": "the Materials Project"}], "energy_above_that_mixture_meV_per_atom": 53}, "structure": {"cell": {"a": 4.784, "b": 4.702, "c": 10.171, "beta": 92.2}, "sites": [["Ba", "2e", 0.2367, 0.25, 0.2645], ["Pt", "2e", 0.2591, 0.25, 0.6007], ["Pt", "2e", 0.8105, 0.25, 0.0035], ["Sn", "2e", 0.2979, 0.25, 0.8794], ["As", "2e", 0.7518, 0.25, 0.4998]], "relaxed_in": "r²SCAN", "before_relaxation": {"source": "a calculated one from the Open Quantum Materials Database", "space_group": "P2_1/m", "cell": {"a": 4.827, "b": 4.719, "c": 10.255, "beta": 92.21}, "sites": [["Ba", "2e", 0.2363, 0.25, 0.2635], ["Pt", "2e", 0.2601, 0.25, 0.6028], ["Pt", "2e", 0.8111, 0.25, 0.0037], ["Sn", "2e", 0.2997, 0.25, 0.879], ["As", "2e", 0.7521, 0.25, 0.5012]]}}, "notes_on_the_results": {"notes": ["DFT reaches this structure both by itself and after a learned potential has taken the relaxation's first steps. No distortion of lower symmetry was looked for, except any that an order of spins or orbitals brings, so the crystal may be unstable against one.", "Through its 4 As, Ba shares a face with 1 Pt, edges with 4 Ba and 4 Pt, and corners with 4 Ba (Ba–As–Ba 89 to 90°) and 4 Pt. Through its 4 As, Pt1 shares a face with 1 Ba, edges with 4 Ba and 4 Pt, and corners with 4 Ba and 4 Pt (Pt–As–Pt 133 to 134°). That count leaves out Sn.", "The formation energy is relative to bcc Ba, fcc Pt, grey Sn and black As (not its usual form).", "No lower state came from starting with parallel spins."]}, "run_times": {"relaxation_and_ground_state": ["The learned potential PET-MAD, first guess at the structure, which DFT may not use (10 atoms): 13 s on 4 vCPUs (AMD EPYC).", "Our DFT code, r²SCAN single point, 3 runs (10 atoms): from 14 s (40 k-points, spin-polarised) to 17 s (144 k-points, light settings) on 4 vCPUs (AMD EPYC), summing to 48 s.", "Our DFT code, r²SCAN single point, 3 runs (10 atoms): from 8 s (144 k-points, spin-polarised, light settings) to 14 s (384 k-points) on 16 vCPUs (AMD EPYC), summing to 33 s.", "Our DFT code, r²SCAN relaxation, 3 runs (10 atoms): from 9 s (64 k-points, 4 steps) to 21 s (384 k-points, 5 steps) on 16 vCPUs (AMD EPYC), summing to 48 s.", "Our DFT code, r²SCAN single point with band energies (10 atoms, 196 k-points, bands at 303 k-points): 18 s on 16 vCPUs (AMD EPYC).", "Our DFT code, r²SCAN single point with density of states (10 atoms, 72 k-points, 576-point k-mesh for the density of states): 16 s on 16 vCPUs (AMD EPYC).", "Our DFT code, r²SCAN+SOC single point with density of states (10 atoms, 72 k-points, 576-point k-mesh for the density of states): 49 s on 16 vCPUs (AMD EPYC).", "Together these used 48 vCPU-minutes."]}}